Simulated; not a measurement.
{"formula": "Pt3Sn", "space_group": "Pm-3m", "property": "phonon spectrum", "method": {"name": "harmonic phonons by finite displacements in r²SCAN", "program": "Our DFT code for the forces and phonopy 4.13 for the interpolation, with our own scripts for the force constants and sums", "known_error": "In our tests of r²SCAN, 11 of 136 crystals with a measured structure had an imaginary mode, and in 7 crystals whose lowest mode was at 20i to 73i cm⁻¹, VASP's lay within 9 cm⁻¹ of it."}, "notes": ["The force constants are from frozen waves at 5 distinct wavevectors, on a superlattice that is at least 11 Å across. The softest waves were calculated again with more k-points.", "The electrons are smeared by 0.15 eV, which weakens any anomaly that comes from the Fermi surface.", "The zone's boundary is listed only where a wave doubles the cell.", "In a metal an imaginary mode can depend on the functional: in our test on a compound without moments, one of about 70i cm⁻¹ in r²SCAN was a real 75 in PBEsol.", "The k-points can move a metal's low modes far: in our tests a denser mesh raised one by half in one metal, and made a large imaginary one real in another.", "The dispersion's lines are in the reciprocal axes of the conventional cell, and run from Γ up to the wave that doubles the primitive cell. A point with * is interpolated, which is least sure for the lowest branches, and can make a real mode imaginary.", "A negative frequency is an imaginary one.", "The values leave out spin–orbit coupling."], "caution": "Some of these results are doubtful; see the notes after them.", "structure": {"cell": {"a": 4.025}, "sites": [["Pt", "3c", 0, 0.5, 0.5], ["Sn", "1a", 0, 0, 0]], "relaxed_in": "r²SCAN", "starting_structure": "a measured one from the Crystallography Open Database"}, "values": {"has_imaginary_modes": true, "most_imaginary_frequency_cm-1": -10, "most_imaginary_at": "R", "highest_frequency_cm-1": 178, "optical_frequencies_at_gamma_cm-1": [88, 88, 88, 99, 99, 99, 171, 171, 171], "frequencies_at_zone_boundary_cm-1": {"R": [-10, -10, -10, 77, 77, 77, 87, 87, 173, 173, 173, 178], "M": [32, 78, 78, 85, 88, 88, 115, 128, 144, 153, 153, 156], "X": [64, 64, 70, 70, 84, 113, 120, 132, 132, 144, 144, 165]}, "dispersion_cm-1": {"(ζ, 0, 0)": {"ζ = 0": [0, 0, 0, 88, 88, 88, 99, 99, 99, 171, 171, 171], "ζ = 1/8*": [20, 20, 40, 87, 87, 87, 102, 102, 106, 168, 168, 169], "ζ = 1/4*": [38, 38, 73, 84, 84, 86, 111, 111, 118, 162, 162, 166], "ζ = 3/8*": [54, 54, 78, 78, 84, 99, 123, 123, 124, 152, 152, 164], "ζ = 1/2": [64, 64, 70, 70, 84, 113, 120, 132, 132, 144, 144, 165]}, "(ζ, ζ, 0)": {"ζ = 0": [0, 0, 0, 88, 88, 88, 99, 99, 99, 171, 171, 171], "ζ = 1/8*": [27, 28, 55, 82, 88, 91, 102, 104, 114, 165, 166, 169], "ζ = 1/4*": [46, 53, 69, 85, 88, 104, 107, 114, 138, 152, 155, 164], "ζ = 3/8*": [41, 69, 75, 84, 88, 96, 120, 134, 134, 151, 152, 158], "ζ = 1/2": [32, 78, 78, 85, 88, 88, 115, 128, 144, 153, 153, 156]}, "(ζ, ζ, ζ)": {"ζ = 0": [0, 0, 0, 88, 88, 88, 99, 99, 99, 171, 171, 171], "ζ = 1/8*": [32, 32, 66, 78, 90, 90, 105, 105, 120, 163, 163, 169], "ζ = 1/4": [48, 48, 53, 89, 89, 107, 107, 111, 148, 155, 155, 165], "ζ = 3/8*": [23, 35, 35, 82, 82, 92, 92, 103, 164, 166, 166, 173], "ζ = 1/2": [-10, -10, -10, 77, 77, 77, 87, 87, 173, 173, 173, 178]}}, "density_of_states": {"bin_width_cm-1": 10, "percent_of_modes": [0, 0, 1, 3, 6, 5, 6, 4, 15, 6, 7, 8, 5, 3, 5, 13, 10, 1], "percent_imaginary": "<0.1"}, "mean_frequency_cm-1": null, "zero_point_energy_meV_per_atom": null, "vibrational_entropy_J_per_K_mol_atoms": null, "isochoric_heat_capacity_J_per_K_mol_atoms": null}, "ground_state": {"method": "r²SCAN", "program": "our DFT code", "energy_above_hull_meV_per_atom": 0, "magnetic_order": "none"}, "notes_on_the_results": {"notes": ["There are imaginary modes at 1 of the 5 wavevectors that were calculated. The lowest calculated mode is 10i cm⁻¹ at R. It has 100% of its kinetic energy on Pt. Pt moves furthest. So the crystal, as calculated, would probably distort at 0 K, unless zero-point motion prevents it. Heat can make such a structure stable, which harmonic phonons can't show.", "The sums over the modes don't count as values, since they need every mode to be real. With every imaginary mode taken as a real one of the same size, the sums over the zone give a mean frequency of 106 cm⁻¹, a zero-point energy of 19.7 meV per atom, and at 298 K an entropy of 44.4 and a heat capacity of 24.3 J/(K·mol of atoms).", "The remaining notes are on the crystal's structure and ground state.", "Spin–orbit coupling takes the ground state's density of states at the Fermi level from 0.30 to 0.37 per eV per atom."]}, "run_times": {"this_property": ["Our DFT code, r²SCAN single point, 2 runs (4 atoms): 5 s (2,000 k-points) and 9 s (5,488 k-points) on 4 vCPUs (AMD EPYC).", "Our DFT code, r²SCAN single point, 9 runs: from 12 s (4 atoms, 2,000 k-points) to 2.8 min (16 atoms, 500 k-points) on 16 vCPUs (AMD EPYC), summing to 11 min.", "phonopy, phonon spectrum and thermal properties from given force constants (4 atoms): 2 s on 4 vCPUs (Intel Xeon).", "phonopy, phonon density of states from given force constants (4 atoms): 2 s on 4 vCPUs (Intel Xeon).", "phonopy, phonon dispersion from given force constants (4 atoms): 1 s on 4 vCPUs (Intel Xeon).", "Together these used 3.0 vCPU-hours."]}}